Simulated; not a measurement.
{"formula": "Rb2PtI6", "space_group": "Fm-3m", "property": "refractive index and optical absorption", "method": {"name": "r²SCAN+rVV10 by independent particles, moved to HSE06's gap, without excitons, local fields, phonons or spin–orbit coupling", "program": "dft", "known_error": "In our tests on 54 crystals with direct gaps over 1.2 eV, it missed the refractive index measured below the gap by 3% on average, while Abbe numbers were about a quarter too high, and absorption near the edge was often only half the measured."}, "notes": ["The onsets share the error of HSE06's gap. In our tests on nine compounds of Pd, Pt or Ir without moments, none an oxide, fluoride or chloride, HSE06 missed the measured gap by 0.3 eV on average, either way."], "caution": "Some of these results are doubtful; see the notes after them.", "values": {"refractive_index_at_long_wavelengths": 2.43, "electronic_permittivity": 5.88, "refractive_index_at_589_nm": 3.12, "abbe_number": null, "onset_of_direct_absorption_at_1_per_μm_eV": 1.72, "onset_above_band_gap_eV": 0.71, "onset_of_direct_absorption_at_10_per_μm_eV": 2.08, "direct_absorption_at_589_nm_per_μm": 11, "efficiency_of_an_ideal_solar_cell_0.5_μm_thick_by_direct_absorption_percent": 14.4}, "structure": {"cell": {"a": 11.178}, "sites": [["Rb", "8c", 0.25, 0.25, 0.25], ["Pt", "4a", 0, 0, 0], ["I", "24e", 0.2403, 0, 0]], "relaxed_in": "r²SCAN+rVV10", "starting_structure": "a measured one from the Crystallography Open Database"}, "ground_state": {"method": "r²SCAN+rVV10", "program": "dft", "energy_above_hull_meV_per_atom": 0, "magnetic_order": "none"}, "notes_on_the_results": {"notes": ["Every transition is moved up by 0.57 eV, which makes the least direct gap 1.05 eV, as in HSE06. The band gap in HSE06 is 1.02 eV, and without phonons nothing is absorbed between the two.", "The transition across r²SCAN+rVV10's least direct gap, at X, is forbidden or nearly so: its Kane energy 2|p|²/m is under 0.01 eV. The first transition at that point whose mean Kane energy is 1 eV or more lies 0.69 eV higher.", "Direct absorption that is under 1 per μm, but can still matter in a thick piece, begins at the least direct gap of 1.05 eV.", "Up to 8 eV, the mean ε₂, smoothed, has peaks of 7.5 at 2.5 eV and 3.9 at 4.3 eV.", "Light of 589 nm lies above the direct gap, so the index there is the real part of a complex one, which we haven't tested and which can change fast with the wavelength. The index doesn't rise from 656 nm to 486, where it is 3.02 and 2.46, so it has no Abbe number.", "Sunlight (AM1.5G) offers 47.3 mA/cm² above the band gap of 1.02 eV, of which a film 500 nm thick on a mirror, with no reflection at its front, absorbs 22.1. With only the radiative loss of a perfect absorber with that gap, a film's efficiency would be 14.4%. That is as uncertain as the absorption near the edge.", "The shift exceeds the gap that it corrects, so the strength of the absorption near the edge is uncertain. If p, d or f levels of Pt and I form a band edge, spin–orbit coupling mixes them, which can brighten a weak or forbidden transition, though not one that parity forbids.", "Spin–orbit coupling, which is left out, narrows the band gap by 0.11 eV, but hardly changes the least direct one.", "The remaining notes are on the crystal's structure and ground state.", "An estimate puts this formula's other structure higher. It rests on a stored DFT result in the DFT code's r²SCAN, shifted by a fit to the scale of the DFT code's r²SCAN+rVV10. Only the shift depends on a structure that a learned potential relaxed.", "In r²SCAN+rVV10, a gap as narrow as this crystal's is often half the real one, or less."]}, "run_times": {"this_property": ["HSE06 single point (9 atoms, 4×4×4 k-mesh): 21 s on 16 vCPUs (AMD EPYC).", "r²SCAN+rVV10 single point with independent-particle optics, 2 runs (9 atoms, 5×5×5 k-mesh): 22 s (1 k-point for the optics, 18 empty bands) and 2.8 min (64 empty bands) on 4 vCPUs (AMD EPYC).", "Together these used 18 vCPU-minutes."]}}